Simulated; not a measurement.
{"material": "ZrO2 with Y on 6.25% of the cation sites, Ti on 3.12% of the cation sites and compensating vacancies on 1.56% of the O sites, stress-free", "series": ["Fluorite oxides with 2 Y on cation sites, 1 Ti on cation sites and 1 anion vacancy, in a cell of 32 formula units, stress-free: the host changes", "ZrO2 with 2 X on cation sites, 1 Ti on cation sites and 1 anion vacancy, in a cell of 32 formula units, stress-free: the element X changes", "ZrO2 with 2 Y on cation sites, 1 X on cation sites and 1 anion vacancy, in a cell of 32 formula units, stress-free: the element X changes", "ZrO2 with 2n Y on cation sites, n Ti on cation sites and n anion vacancies, in a cell of 32 formula units, stress-free: the number n changes"], "method": "Plane-wave PAW DFT in our DFT code, with static nuclei, in a neutral periodic cell of 32 formula units, Zr29Y2TiO63. Structures were searched with the learned potential PET-MAD, which also proposed the steps, and relaxed on r²SCAN+rVV10's forces at the k-point (¼, ¼, ¼). Values in r²SCAN, PBEsol and LDA are each relaxed again in that functional, on its own lattice, and HSE06's are single points on the r²SCAN+rVV10 structures. Energies, gaps and charges are taken on four k-points that include Γ, after a search for lower electronic states, which also tries spin in the main method, and in the others if the gap is narrow. A gap is between the last filled and the first empty level there, a defect's included. The smooth cutoff is centred at 570 eV, or 510 eV in HSE06. The cell's edges are free and its angles held. The polar phase's long axis is a, its polar and spacer layers alternate along b, and its polar axis is c. Space groups are those of the pure oxides. The starting state was tested for a plateau by relaxing its atoms further, towards 0.001 eV/Å, and then its cell if they moved, and any fall of over 0.5 meV per formula unit was kept. The reversed states and any minimum on a route weren't tested so. The cations are in one fixed quasi-random arrangement. Coordinations are Hoppe's effective ones, with their weighted bond lengths. The dopants' and vacancies' sites aren't searched again in the reversed state, so it can differ in energy. Uniform reversal is a climbing elastic band on which the rows of anions along c are held in step, as is the ions' net shift along a and b. The atoms are otherwise free. A barrier is its top over the starting state. That top wasn't tested for a second unstable direction, so a lower way may lie beside it. The polarisation is half the charge that a reversal moves along c, by Berry phases. Those phases, and the images' and the reversed state's energies, are at (¼, ¼, ¼). The steepest slope is the field along c at which the band's own path would run downhill throughout. Nothing is relaxed in a field, so it only estimates the intrinsic coercive field. Real films switch by nuclei and moving walls, at lower fields. The free path holds no atoms, and its barrier depends on the cell's size. It was searched with PET-MAD, on which its way between the saddles rests. The other methods have only the saddle that is highest in the main one.", "known_errors": ["The checks against measurements give mean differences, for r²SCAN+rVV10 unless another method is named. Our marks were set beforehand. A value's is in brackets, and changes between compositions or stresses have to be within 50% of their size, with 80% going the right way.", "The polarisation by the tetragonal route, against spontaneous ones inferred from Y-doped HfO2 films: 12% off on 3 values (mark 20%). This met our marks.", "That polarisation, against √3 times the remanent one of (111) HfO2 films with Ce, Y or Zr: 2.1 times as large on 5 values (mark 20%); the changes are 46% off; 2 of 2 go the right way. This missed our marks. A remanent value counts only the part of a film that is polar and switches.", "The steepest slope of a uniform reversal's energy against its polarisation, on the route where it's least, against the coercive fields along c of (111) HfO2 films with Ce, Y or Zr: 7.7 times as large on 5 values (mark 50%). This missed our marks. Films switch by nuclei and moving walls.", "Barriers have no measured values. Other dopants weren't checked, nor the effects of vacancies or strain.", "VASP's r²SCAN+rVV10 differs by 4% on 22 barriers (of 74 meV per formula unit on average).", "In undoped crystals, on 24 barriers (of 106 meV per formula unit on average), the differences from the RPA are 5% for r²SCAN+rVV10, 7% for r²SCAN, 5% for PBEsol, 9% for LDA and 12% for HSE06.", "The free path is searched twice, the second time harder, and the lower sound one is kept. ", "Our DFT code warns that the Berry phases' mesh is coarse, but 2×2×4 k-points changed 15 polarisations by 0.3% at most.", "Another quasi-random arrangement of the dopants changed 48 uniform barriers by 11% on average, and 37 meV per formula unit at most."], "starting_state": {"r²SCAN+rVV10": {"a_b_c_A": [5.265, 5.081, 5.106], "volume_per_cation_site_A3": 34.15, "by_element": {"Y": {"coordination": 6.8, "bond_A": 2.272, "bader_charge_e": 2.25}, "Zr": {"coordination": 6.7, "bond_A": 2.144, "bader_charge_e": 2.69}, "Ti": {"coordination": 5.6, "bond_A": 1.986, "bader_charge_e": 2.32}, "O": {"coordination": 3.4, "bond_A": 2.142, "bader_charge_e": -1.34}}, "mean_anion_shifts_from_fluorite_A": {"tetragonal_along_a": 0.334, "polar_along_c": 0.264, "antipolar_along_c": 0.256}}, "gap_eV": {"r²SCAN+rVV10": 3.12, "HSE06": 4.38}}, "uniform_reversal": {"by the tetragonal structure": {"motion": "The threefold oxygens go back through their fluorite sites, and the same layers end polar.", "barrier_meV_per_formula_unit": {"r²SCAN+rVV10": 21.0, "r²SCAN": 21.5, "PBEsol": 21.4, "LDA": 16.7, "HSE06": 22.0}, "polarisation_uC_per_cm2": {"r²SCAN+rVV10": 48.0, "r²SCAN": 46.1, "PBEsol": 48.8, "LDA": 50.3}, "steepest_slope_as_a_field_there_and_back_MV_per_cm": {"r²SCAN+rVV10": [6.8, 6.6], "r²SCAN": [6.9, 6.4], "PBEsol": [6.9, 6.8], "LDA": [9.1, 8.7]}, "reversed_state's_energy_meV_per_formula_unit": {"r²SCAN+rVV10": 0.0, "r²SCAN": 0.2, "PBEsol": 0.3, "LDA": -0.2}, "r²SCAN+rVV10": {"tetragonal_minimum": "yes", "note": "A structure on the way lies below both polar states, so they're only metastable against it.", "anions'_mean_travel_against_the_cations_A": 0.527, "effective_charge_of_an_anion_over_that_travel_e": -1.97, "images": {"charge_switched_uC_per_cm2": [0.0, 7.7, 15.2, 22.8, 32.8, 44.9, 53.7, 62.7, 70.8, 78.0, 84.3, 90.1, 96.0], "energy_meV_per_formula_unit": [0.0, 5.4, 15.9, 21.0, 13.0, -2.0, -7.0, 0.3, 11.7, 16.4, 12.2, 4.2, 0.0], "largest_force_left_eV_per_A": 0.04}}, "top": {"r²SCAN+rVV10": {"a_b_c_A": [5.234, 5.1, 5.107], "volume_per_cation_site_A3": 34.08, "by_element": {"Y": {"coordination": 7.3, "bond_A": 2.298, "bader_charge_e": 2.26}, "Zr": {"coordination": 6.4, "bond_A": 2.139, "bader_charge_e": 2.69}, "Ti": {"coordination": 4.6, "bond_A": 1.944, "bader_charge_e": 2.32}, "O": {"coordination": 3.2, "bond_A": 2.139, "bader_charge_e": -1.35}}, "mean_anion_shifts_from_fluorite_A": {"tetragonal_along_a": 0.285, "polar_along_c": 0.131, "antipolar_along_c": 0.106}}, "gap_eV": {"r²SCAN+rVV10": 3.25, "HSE06": 4.49}}}, "with the layers changing roles": {"motion": "The spacer layers turn polar as the polar ones turn into spacers. Halfway is the Pbcn structure, or the tetragonal one where the antipolar shift vanishes.", "barrier_meV_per_formula_unit": {"r²SCAN+rVV10": 21.1, "r²SCAN": 21.7, "PBEsol": 21.4, "LDA": 19.1, "HSE06": 22.2}, "polarisation_uC_per_cm2": {"r²SCAN+rVV10": 47.4, "r²SCAN": 45.2, "PBEsol": 48.0, "LDA": 49.7}, "steepest_slope_as_a_field_there_and_back_MV_per_cm": {"r²SCAN+rVV10": [6.7, 6.2], "r²SCAN": [6.5, 5.0], "PBEsol": [6.7, 5.9], "LDA": [9.4, 8.8]}, "reversed_state's_energy_meV_per_formula_unit": {"r²SCAN+rVV10": 7.9, "r²SCAN": 7.7, "PBEsol": 9.1, "LDA": 10.1}, "antipolar_shift_near_halfway_A": {"r²SCAN+rVV10": 0.01, "r²SCAN": 0.0, "PBEsol": 0.01, "LDA": 0.01}, "r²SCAN+rVV10": {"note": "A structure on the way lies below both polar states, so they're only metastable against it.", "anions'_mean_travel_against_the_cations_A": 0.522, "effective_charge_of_an_anion_over_that_travel_e": -1.97, "images": {"charge_switched_uC_per_cm2": [0.0, 6.1, 12.0, 17.3, 21.8, 22.6, 34.0, 45.4, 55.3, 59.1, 64.4, 70.9, 77.6, 83.6, 89.3, 94.8], "energy_meV_per_formula_unit": [0.0, 3.6, 11.4, 18.1, 20.9, 21.0, 12.0, -1.3, -3.3, 0.2, 7.5, 15.9, 19.8, 16.9, 11.1, 7.9], "largest_force_left_eV_per_A": 0.04}}, "top": {"r²SCAN+rVV10": {"a_b_c_A": [5.233, 5.101, 5.107], "volume_per_cation_site_A3": 34.08, "by_element": {"Y": {"coordination": 7.3, "bond_A": 2.297, "bader_charge_e": 2.26}, "Zr": {"coordination": 6.4, "bond_A": 2.139, "bader_charge_e": 2.69}, "Ti": {"coordination": 4.7, "bond_A": 1.956, "bader_charge_e": 2.32}, "O": {"coordination": 3.2, "bond_A": 2.14, "bader_charge_e": -1.35}}, "mean_anion_shifts_from_fluorite_A": {"tetragonal_along_a": 0.284, "polar_along_c": 0.133, "antipolar_along_c": 0.106}}, "gap_eV": {"r²SCAN+rVV10": 3.21, "HSE06": 4.45}}}, "across the cation planes": {"motion": "The threefold oxygens go on through a plane of cations, by the Pbcm structure. That moves charge the opposite way to the other two routes.", "barrier_meV_per_formula_unit": {"r²SCAN+rVV10": 122.9, "r²SCAN": 132.6, "PBEsol": 125.4, "LDA": 124.8, "HSE06": 149.8}, "polarisation_uC_per_cm2": {"r²SCAN+rVV10": 67.1, "r²SCAN": 68.5, "PBEsol": 67.0, "LDA": 67.2}, "steepest_slope_as_a_field_there_and_back_MV_per_cm": {"r²SCAN+rVV10": [13.4, 14.4], "r²SCAN": [14.1, 15.1], "PBEsol": [14.0, 15.0], "LDA": [14.7, 15.4]}, "reversed_state's_energy_meV_per_formula_unit": {"r²SCAN+rVV10": 5.1, "r²SCAN": 5.2, "PBEsol": 4.5, "LDA": 4.6}, "r²SCAN+rVV10": {"anions'_mean_travel_against_the_cations_A": 0.721, "effective_charge_of_an_anion_over_that_travel_e": -2.02, "images": {"charge_switched_uC_per_cm2": [0.0, 8.4, 18.8, 31.9, 48.5, 68.4, 86.3, 102.6, 115.5, 125.9, 134.3], "energy_meV_per_formula_unit": [0.0, 7.0, 30.8, 67.8, 104.9, 123.0, 108.5, 76.6, 39.3, 12.7, 5.1], "largest_force_left_eV_per_A": 0.04}}, "top": {"r²SCAN+rVV10": {"a_b_c_A": [5.29, 5.032, 5.033], "volume_per_cation_site_A3": 33.5, "by_element": {"Y": {"coordination": 6.6, "bond_A": 2.274, "bader_charge_e": 2.24}, "Zr": {"coordination": 6.1, "bond_A": 2.128, "bader_charge_e": 2.67}, "Ti": {"coordination": 4.8, "bond_A": 1.9, "bader_charge_e": 2.29}, "O": {"coordination": 3.0, "bond_A": 2.112, "bader_charge_e": -1.34}}, "mean_anion_shifts_from_fluorite_A": {"tetragonal_along_a": 0.345, "polar_along_c": 0.623, "antipolar_along_c": 0.623}}, "gap_eV": {"r²SCAN+rVV10": 3.37, "HSE06": 4.64}}}}, "easiest_uniform_route": {"r²SCAN+rVV10": "by the tetragonal structure or with the layers changing roles (within 2 meV)", "r²SCAN": "by the tetragonal structure or with the layers changing roles (within 2 meV)", "LDA": "by the tetragonal structure", "HSE06": "by the tetragonal structure or with the layers changing roles (within 2 meV)"}, "lowest_free_path_found": {"search": "PET-MAD relaxed 14 paths, towards 3 reversed states. The one that was kept, by its r²SCAN+rVV10 top, began as the route with the layers changing roles, taken as a moving front. It has 2 high summits in PET-MAD, of which r²SCAN+rVV10 refined 2.", "barrier_meV_per_formula_unit": {"r²SCAN+rVV10": 16.4, "r²SCAN": 15.3, "PBEsol": 16.1, "LDA": 13.0, "HSE06": 14.6}, "r²SCAN+rVV10": {"barrier_eV_per_cell": 0.52, "barrier_over_the_lowest_uniform_one": 0.78, "rows_of_oxygen_at_the_top": {"under a fifth of the way": 9, "on their way": 7, "over four fifths of the way": 0}}, "top": {"r²SCAN+rVV10": {"a_b_c_A": [5.244, 5.1, 5.116], "volume_per_cation_site_A3": 34.2, "by_element": {"Y": {"coordination": 7.2, "bond_A": 2.3, "bader_charge_e": 2.26}, "Zr": {"coordination": 6.4, "bond_A": 2.139, "bader_charge_e": 2.69}, "Ti": {"coordination": 4.8, "bond_A": 1.93, "bader_charge_e": 2.32}, "O": {"coordination": 3.2, "bond_A": 2.138, "bader_charge_e": -1.35}}, "mean_anion_shifts_from_fluorite_A": {"tetragonal_along_a": 0.295, "polar_along_c": 0.141, "antipolar_along_c": 0.127}}, "gap_eV": {"r²SCAN+rVV10": 3.38, "HSE06": 4.65}}}, "changes": {"from": "ZrO2, stress-free", "the barrier to uniform reversal by the tetragonal structure, in meV per formula unit": {"r²SCAN+rVV10": -21.2, "r²SCAN": -19.3, "PBEsol": -20.1, "LDA": -22.3, "HSE06": -19.1, "methods_agree_on_the_sign": "yes"}, "the barrier to uniform reversal with the layers changing roles, in meV per formula unit": "Not compared, as the two cases' bands pass by different structures halfway.", "the barrier to uniform reversal across the cation planes, in meV per formula unit": {"r²SCAN+rVV10": -6.2, "r²SCAN": -9.8, "PBEsol": -9.4, "LDA": -5.9, "HSE06": -14.0, "methods_agree_on_the_sign": "yes"}, "the barrier on the lowest free path found, in meV per formula unit": {"r²SCAN+rVV10": -25.8, "r²SCAN": -25.5, "PBEsol": -25.5, "LDA": -25.3, "HSE06": -26.3, "methods_agree_on_the_sign": "yes", "note": "The two paths lead to different reversed states, by different routes, which the methods can rank differently. The two paths differ in kind, as only one has its rows in step at its top."}, "the polarisation that reverses by the tetragonal structure, in μC/cm²": {"r²SCAN+rVV10": -5.7, "r²SCAN": -5.6, "PBEsol": -5.7, "LDA": -6.1, "methods_agree_on_the_sign": "yes"}, "the polarisation that reverses across the cation planes, in μC/cm²": {"r²SCAN+rVV10": 0.6, "r²SCAN": 0.7, "PBEsol": 0.8, "LDA": 1.1, "methods_agree_on_the_sign": "yes"}}, "r²SCAN+rVV10_structure_at_the_top_by_the_tetragonal_structure": {"cell_A": [[10.468, 0.0, 0.0], [0.0, 10.201, 0.0], [0.0, 0.0, 10.213]], "fractional_positions": {"Y": "0.0062 0.9991 0.0130; 0.4977 0.4983 0.5044", "Zr": "0.0086 0.0058 0.5066; 0.9959 0.2503 0.2553; 0.9928 0.2469 0.7580; 0.0152 0.5010 0.0123; 0.9983 0.5000 0.5141; 0.9931 0.7460 0.2561; 0.9930 0.7469 0.7586; 0.2446 0.0063 0.2580; 0.2394 0.0073 0.7565; 0.2497 0.2392 0.9988; 0.2596 0.2455 0.5014; 0.2410 0.5086 0.7521; 0.2612 0.7450 0.0109; 0.2565 0.7534 0.5135; 0.5081 0.0054 0.0120; 0.5088 0.0000 0.5125; 0.5090 0.2452 0.2671; 0.4958 0.2467 0.7622; 0.5136 0.5109 0.0007; 0.4926 0.7444 0.2544; 0.4895 0.7471 0.7557; 0.7455 0.0033 0.2570; 0.7451 0.0013 0.7607; 0.7617 0.2484 0.0084; 0.7604 0.2421 0.5093; 0.7373 0.5067 0.2560; 0.7399 0.5083 0.7530; 0.7635 0.7454 0.0022; 0.7570 0.7458 0.5069", "Ti": "0.2228 0.5200 0.2872", "O": "0.1458 0.1304 0.1379; 0.1093 0.1419 0.3865; 0.1447 0.1369 0.6326; 0.1145 0.1409 0.8824; 0.1197 0.3801 0.1558; 0.1546 0.4013 0.4111; 0.0863 0.3928 0.6602; 0.1697 0.3950 0.9050; 0.1490 0.6253 0.1471; 0.1023 0.6325 0.3878; 0.1385 0.6364 0.6355; 0.1071 0.6354 0.8918; 0.1003 0.8784 0.1654; 0.1701 0.9014 0.4145; 0.0862 0.8918 0.6576; 0.1697 0.8850 0.9028; 0.3927 0.1462 0.1337; 0.3630 0.1117 0.3884; 0.3954 0.1244 0.6343; 0.3573 0.1072 0.8866; 0.3826 0.3662 0.3600; 0.3395 0.3679 0.6450; 0.4140 0.3521 0.9236; 0.3961 0.6114 0.1330; 0.3406 0.6223 0.3779; 0.3836 0.6266 0.6356; 0.3583 0.6123 0.8839; 0.3444 0.8698 0.1556; 0.4200 0.8510 0.4142; 0.3396 0.8687 0.6583; 0.4211 0.8502 0.9172; 0.6467 0.1343 0.1381; 0.6105 0.1279 0.3905; 0.6467 0.1322 0.6394; 0.6050 0.1381 0.8907; 0.5780 0.3923 0.1533; 0.6556 0.3737 0.3946; 0.5912 0.3860 0.6647; 0.6702 0.3962 0.9101; 0.6460 0.6333 0.1260; 0.6069 0.6335 0.3728; 0.6402 0.6352 0.6300; 0.6116 0.6395 0.8773; 0.5880 0.8936 0.1628; 0.6685 0.8917 0.4100; 0.5869 0.8913 0.6621; 0.6647 0.8980 0.9151; 0.8904 0.1256 0.1427; 0.8591 0.1098 0.3898; 0.8966 0.1175 0.6359; 0.8539 0.1205 0.8825; 0.8451 0.3684 0.1572; 0.9128 0.3531 0.4097; 0.8404 0.3636 0.6549; 0.9247 0.3520 0.9167; 0.8971 0.6167 0.1386; 0.8517 0.6072 0.3916; 0.8903 0.6176 0.6414; 0.8592 0.6055 0.8911; 0.8424 0.8620 0.1544; 0.9202 0.8529 0.4101; 0.8361 0.8607 0.6542; 0.9053 0.8530 0.8978"}}, "run_times": ["tighter r²SCAN+rVV10 relaxations of the phases in our DFT code, 12 runs (95 atoms): 47 to 261 s each on 8 vCPUs (AMD EPYC, Intel Xeon).", "one route's r²SCAN+rVV10 relaxations and elastic bands in our DFT code, with starts and steps from PET-MAD, 3 runs (95 atoms): 503 to 2,155 s each on 8 vCPUs (AMD EPYC, Intel Xeon).", "a search for paths with PET-MAD, and its r²SCAN+rVV10 saddles in our DFT code, 2 runs (95 atoms): 989 to 1,054 s each on 16 vCPUs (Intel Xeon).", "r²SCAN+rVV10 single points in our DFT code, with a search for lower electronic states and Bader charges (95 atoms): 2,110 s on 8 vCPUs (Intel Xeon).", "the phases, bands and saddle relaxed again in r²SCAN, in our DFT code, with steps from PET-MAD (95 atoms): 1,205 s on 8 vCPUs (AMD EPYC).", "tighter r²SCAN relaxations of the phases in our DFT code (95 atoms): 281 s on 8 vCPUs (Intel Xeon).", "r²SCAN single points in our DFT code, with a search for lower electronic states (95 atoms): 837 s on 8 vCPUs (Intel Xeon).", "the phases, bands and saddle relaxed again in PBEsol, in our DFT code, with steps from PET-MAD (95 atoms): 1,258 s on 8 vCPUs (Intel Xeon).", "tighter PBEsol relaxations of the phases in our DFT code (95 atoms): 581 s on 8 vCPUs (Intel Xeon).", "PBEsol single points in our DFT code, with a search for lower electronic states (95 atoms): 256 s on 8 vCPUs (Intel Xeon).", "the phases, bands and saddle relaxed again in LDA, in our DFT code, with steps from PET-MAD (95 atoms): 3,625 s on 8 vCPUs (Intel Xeon).", "tighter LDA relaxations of the phases in our DFT code (95 atoms): 209 s on 8 vCPUs (Intel Xeon).", "LDA single points in our DFT code, with a search for lower electronic states (95 atoms): 464 s on 8 vCPUs (Intel Xeon).", "HSE06 single points in our DFT code, with a search for lower electronic states (95 atoms): 4,619 s on 16 vCPUs (Intel Xeon).", "r²SCAN+rVV10 single points in our DFT code, with a search for lower electronic states and Berry phases (95 atoms): 3,023 s on 8 vCPUs (Intel Xeon).", "r²SCAN single points in our DFT code, with a search for lower electronic states and Berry phases (95 atoms): 1,912 s on 8 vCPUs (Intel Xeon).", "PBEsol single points in our DFT code, with a search for lower electronic states and Berry phases (95 atoms): 774 s on 8 vCPUs (Intel Xeon).", "LDA single points in our DFT code, with a search for lower electronic states and Berry phases (95 atoms): 813 s on 8 vCPUs (Intel Xeon).", "r²SCAN+rVV10 single points in our DFT code, with a search for lower electronic states, 2 runs (95 atoms): 165 to 274 s each on 8 vCPUs (AMD EPYC, Intel Xeon)."]}